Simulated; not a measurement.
{"formula": "KTi2H2F11", "space_group": "P-1", "property": "electric field gradients and quadrupole couplings", "method": {"name": "r²SCAN", "program": "dft", "known_error": "In our tests on 74 crystals, 83 quadrupole couplings of various elements lay typically 10% from the measured ones, and within 25% four times in five, though small ones can be far off."}, "notes": ["The gradients are for atoms at rest. Vzz is the tensor's principal value of largest size. A coupling is the size of eQVzz/h, for the isotope's tabulated quadrupole moment Q (Stone, IAEA, INDC(NDS)-0833, 2021). A site's number counts its element's sites in the structure's order.", "Our tests had no ²H.", "The remaining notes are on the crystal's structure and ground state.", "The gap of a halide in r²SCAN is typically 25 to 35% too narrow, by our tests."], "structure": {"cell": {"a": 10.143, "b": 10.292, "c": 10.597, "alpha": 79.69, "beta": 65.08, "gamma": 61.03}, "sites": [["K", "2i", 0.1777, 0.086, 0.453], ["K", "2i", 0.2615, 0.1598, 0.793], ["Ti", "2i", 0.1945, 0.5932, 0.8903], ["Ti", "2i", 0.1979, 0.8519, 0.1215], ["Ti", "2i", 0.3485, 0.2508, 0.1156], ["Ti", "2i", 0.3581, 0.5034, 0.3431], ["H", "2i", 0.138, 0.3984, 0.5597], ["H", "2i", 0.126, 0.8171, 0.6441], ["H", "2i", 0.4302, 0.8507, 0.6018], ["H", "2i", 0.4416, 0.7366, 0.3833], ["F", "2i", -0.0095, 0.8955, 0.2321], ["F", "2i", 0.017, 0.3461, 0.0076], ["F", "2i", 0.1018, 0.8627, 0.5649], ["F", "2i", 0.1415, 0.306, 0.5963], ["F", "2i", 0.1489, 0.2844, 0.2394], ["F", "2i", 0.1584, 0.5351, 0.4763], ["F", "2i", 0.1638, 0.9837, 0.991], ["F", "2i", 0.1705, 0.7471, 0.7723], ["F", "2i", 0.1999, 0.7065, 0.0192], ["F", "2i", 0.2223, 0.9563, 0.2193], ["F", "2i", 0.2266, 0.4657, 0.7745], ["F", "2i", 0.2556, 0.4298, 0.0142], ["F", "2i", 0.2623, 0.6793, 0.2487], ["F", "2i", 0.3345, 0.4027, 0.2228], ["F", "2i", 0.3663, 0.1397, 0.9939], ["F", "2i", 0.3622, 0.9548, 0.6086], ["F", "2i", 0.3965, 0.6056, 0.4343], ["F", "2i", 0.4344, 0.5312, 0.8083], ["F", "2i", 0.4371, 0.7554, 0.0093], ["F", "2i", 0.4486, 0.109, 0.2164], ["F", "2i", 0.4604, 0.3233, 0.4109], ["F", "2i", 0.4599, 0.821, 0.3512]], "relaxed_in": "r²SCAN", "starting_structure": "a calculated one from the Materials Project"}, "values": {"sites": {"K1": {"Vzz_1e21_V_per_m2": 0.97, "asymmetry": 0.67, "isotope": "39K", "quadrupole_coupling_size_MHz": 1.41, "highest_NQR_line_MHz": 0.756}, "K2": {"Vzz_1e21_V_per_m2": -0.64, "asymmetry": 0.32, "isotope": "39K", "quadrupole_coupling_size_MHz": 0.931, "highest_NQR_line_MHz": 0.473}, "Ti1": {"Vzz_1e21_V_per_m2": -1.6, "asymmetry": 0.76, "Vzz_axis": "at 31° to its shortest bond (to F)", "isotope": "49Ti", "quadrupole_coupling_size_MHz": 9.57, "highest_NQR_line_MHz": 1.92}, "Ti2": {"Vzz_1e21_V_per_m2": 2.21, "asymmetry": 0.18, "Vzz_axis": "at 40° to its shortest bond (to F)", "isotope": "49Ti", "quadrupole_coupling_size_MHz": 13.2, "highest_NQR_line_MHz": 2.82}, "Ti3": {"Vzz_1e21_V_per_m2": 1.77, "asymmetry": 0.76, "Vzz_axis": "at 50° to its shortest bond (to F)", "isotope": "49Ti", "quadrupole_coupling_size_MHz": 10.5, "highest_NQR_line_MHz": 2.12}, "Ti4": {"Vzz_1e21_V_per_m2": -1.07, "asymmetry": 0.49, "Vzz_axis": "at 34° to its shortest bond (to F)", "isotope": "49Ti", "quadrupole_coupling_size_MHz": 6.4, "highest_NQR_line_MHz": 1.34}, "H1": {"Vzz_1e21_V_per_m2": 3.61, "asymmetry": 0.0, "isotope": "2H", "quadrupole_coupling_size_MHz": 0.249, "highest_NQR_line_MHz": 0.187}, "H2": {"Vzz_1e21_V_per_m2": 3.52, "asymmetry": 0.01, "isotope": "2H", "quadrupole_coupling_size_MHz": 0.244, "highest_NQR_line_MHz": 0.183}, "H3": {"Vzz_1e21_V_per_m2": 3.69, "asymmetry": 0.01, "isotope": "2H", "quadrupole_coupling_size_MHz": 0.255, "highest_NQR_line_MHz": 0.192}, "H4": {"Vzz_1e21_V_per_m2": 3.63, "asymmetry": 0.01, "isotope": "2H", "quadrupole_coupling_size_MHz": 0.251, "highest_NQR_line_MHz": 0.189}, "F1": {"Vzz_1e21_V_per_m2": 4.77, "asymmetry": 0.08}, "F2": {"Vzz_1e21_V_per_m2": 4.62, "asymmetry": 0.07}, "F3": {"Vzz_1e21_V_per_m2": 21.6, "asymmetry": 0.07}, "F4": {"Vzz_1e21_V_per_m2": 21.7, "asymmetry": 0.05}, "F5": {"Vzz_1e21_V_per_m2": 4.49, "asymmetry": 0.13}, "F6": {"Vzz_1e21_V_per_m2": 5.08, "asymmetry": 0.5}, "F7": {"Vzz_1e21_V_per_m2": 4.88, "asymmetry": 0.16}, "F8": {"Vzz_1e21_V_per_m2": 7.05, "asymmetry": 0.13}, "F9": {"Vzz_1e21_V_per_m2": 9.5, "asymmetry": 0.08}, "F10": {"Vzz_1e21_V_per_m2": 4.79, "asymmetry": 0.04}, "F11": {"Vzz_1e21_V_per_m2": 4.58, "asymmetry": 0.01}, "F12": {"Vzz_1e21_V_per_m2": 9.77, "asymmetry": 0.1}, "F13": {"Vzz_1e21_V_per_m2": 9.28, "asymmetry": 0.06}, "F14": {"Vzz_1e21_V_per_m2": 9.45, "asymmetry": 0.05}, "F15": {"Vzz_1e21_V_per_m2": 4.66, "asymmetry": 0.12}, "F16": {"Vzz_1e21_V_per_m2": 22.1, "asymmetry": 0.04}, "F17": {"Vzz_1e21_V_per_m2": 5.61, "asymmetry": 0.45}, "F18": {"Vzz_1e21_V_per_m2": 9.19, "asymmetry": 0.09}, "F19": {"Vzz_1e21_V_per_m2": 9.3, "asymmetry": 0.07}, "F20": {"Vzz_1e21_V_per_m2": 4.74, "asymmetry": 0.02}, "F21": {"Vzz_1e21_V_per_m2": 6.81, "asymmetry": 0.1}, "F22": {"Vzz_1e21_V_per_m2": 21.8, "asymmetry": 0.06}}}, "ground_state": {"method": "r²SCAN", "program": "dft", "energy_above_hull_meV_per_atom": 0, "magnetic_order": "none"}, "run_times": {"this_property": ["r²SCAN single point with electric field gradients (64 atoms, 4×4×4 k-mesh): 76 s on 16 vCPUs (AMD EPYC)."]}}